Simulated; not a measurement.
{"formula": "CaPdZn3", "space_group": "Cmcm", "property": "optical response and colour of a metal", "method": {"name": "r²SCAN", "program": "dft", "known_error": "In our tests on 21 metals, its reflectance near 633 nm missed the measured one by 4 percentage points in the median, but by 19 to 28 in copper, TiN and AuAl₂, and in an earlier test by 38 in VN."}, "notes": ["The spectrum is that of independent particles, without local fields or spin–orbit coupling. The free electrons' damping isn't calculated, but taken as 0.1 eV. The transitions between bands are smeared by 0.1 eV, and their lifetimes, which would smooth peaks and dips, are left out.", "A reflectance is a flat surface's at normal incidence, and the colour is that of its mirror reflection in daylight. They and ε are means over polarisations. The film is free-standing and has that mean ε, and the sunlight is AM1.5G. The sphere is far smaller than the wavelength, and a value for a range is a mean over photon energy.", "The lowest plasmon is taken as the first energy at which ε₁ rises through zero with an ε₂ under 2, or under 5 if that zero is sharp. The strongest peak of energy loss can lie far higher. Over 8 eV ε₁ often grazes zero, so the plasmon can be many eV wide, and another zero could have counted. Its energy hasn't been tested against measurement."], "structure": {"cell": {"a": 5.68, "b": 11.95, "c": 5.401}, "sites": [["Ca", "4c", 0, 0.3958, 0.25], ["Pd", "4a", 0, 0, 0], ["Zn", "4c", 0, 0.8121, 0.25], ["Zn", "8g", 0.2375, 0.1447, 0.25]], "relaxed_in": "r²SCAN", "starting_structure": "a calculated one from the Alexandria database"}, "values": {"unscreened_plasma_energy_of_free_electrons_eV": 4.72, "least_unscreened_plasma_energy_over_polarisations_eV": 4.07, "polarisation_of_plasmon_and_onset": "along b", "lowest_plasmon_eV": 11.38, "interband_onset_eV": null, "reflectance_percent": {"450 nm": 56, "550 nm": 71, "633 nm": 73, "650 nm": 73}, "permittivity_at_633_nm": {"ε1": -13, "ε2": 14}, "interband_ε2": {"0.5 eV": 118, "0.75 eV": 66, "1 eV": 48, "1.25 eV": 27, "1.5 eV": 18, "2 eV": 13, "3 eV": 7.9, "5 eV": 3.9}, "plasmonic_quality_−ε1/ε2_at_633_nm": 0.91, "colour_CIELAB": {"L*": 87, "a*": -1, "b*": 11, "C*": 11}, "sunlight_absorbed_by_an_opaque_piece_percent": 28, "daylight_through_a_10_nm_film_percent": 33, "width_of_hyperbolic_range_eV": 0.0, "absorption_of_a_small_sphere_in_water_um2_per_um3": {"400 to 700 nm": 23, "700 to 1350 nm": 3.5}, "mean_interband_ε2_from_800_to_2500_nm": 49}, "ground_state": {"method": "r²SCAN", "program": "dft", "energy_above_hull_meV_per_atom": 94, "magnetic_order": "none"}, "notes_on_the_results": {"notes": ["The free electrons' plasma energy is 4.72 eV (4.7 along a, 5.3 along b and 4.1 along c). The plasmon is given for light polarised along b, where the crystal conducts best. With the transitions between bands, the lowest plasmon lies at 11.38 eV, where that polarisation's ε₁ rises through zero and ε₂, with the free electrons' part, is 1.1.", "For light polarised along b, the ε₂ of the transitions between bands is already over 1 at 0.3 eV, the lowest energy that is looked at, so no onset is given. A clear window, in which it stays under 1 just above the plasmon, is looked for only where the plasmon lies under 5 eV.", "At 633 nm, by axis, ε is −15 + 9.5i along a, −19 + 10i along b and −5.0 + 23i along c. Depending on the polarisation, it reflects 78% along a, 82% along b and 60% along c, a contrast of 21 points by the unrounded values.", "The absorption of a small sphere of it in water has no strong, clear peak between 0.5 and 5 eV, but rises to 128 μm² per μm³ by 5 eV. The sphere's plasmon needs ε₁ near −3.5 and a small ε₂."]}, "run_times": {"this_property": ["r²SCAN single point with independent-particle optics (10 atoms, 320 k-points, 160-point k-mesh for the optics, 140 bands, k·p interpolation between the k-points): 3.8 min on 4 vCPUs (Intel Xeon)."]}}